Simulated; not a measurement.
{"formula": "Na2Pd3S4", "space_group": "Fddd", "property": "effective masses", "method": {"name": "r²SCAN without spin–orbit coupling or phonons, as the bare bands' conductivity masses, averaged over each edge's carriers at 300 K", "program": "The DFT code and BoltzTraP2 26.3.1"}, "notes": ["A carrier's mass is the harmonic mean over directions.", "The distance to the next band is the least at one k-point, among the states within 0.1 eV of the edge."], "caution": "Some of these results are doubtful; see the notes after them.", "structure": {"origin_choice": 2, "cell": {"a": 6.536, "b": 9.847, "c": 23.125}, "sites": [["Na", "16g", 0.125, 0.125, 0.5464], ["Pd", "8a", 0.125, 0.125, 0.125], ["Pd", "16g", 0.125, 0.125, 0.3732], ["S", "32h", 0.1154, 0.3064, 0.0581]], "relaxed_in": "r²SCAN", "starting_structure": "a calculated one from the Open Quantum Materials Database"}, "values": {"electron_mass_mₑ": 0.94, "electron_masses_by_direction_mₑ": {"along b": 0.7, "along c": 0.74, "along a": 2.5}, "electron_density_of_states_mass_mₑ": 1.2, "effective_density_of_conduction_states_at_300_K_per_cm3": 3.5e+19, "conduction_bottom_at": "Γ", "distance_to_the_next_conduction_band_eV": 0.26, "hole_mass_mₑ": 2.2, "hole_masses_by_direction_mₑ": {"along a": 1.6, "along b": 1.6, "along c": 7.5}, "hole_density_of_states_mass_mₑ": 3.1, "effective_density_of_valence_states_at_300_K_per_cm3": 1.4e+20, "valence_top_at": "Γ", "distance_to_the_next_valence_band_eV": 0.0}, "ground_state": {"method": "r²SCAN", "program": "dft", "energy_above_hull_meV_per_atom": 69, "magnetic_order": "none"}, "notes_on_the_results": {"notes": ["The gap of these bands, 0.80 eV, is well under HSE06's with spin–orbit coupling, 1.63, so their edges may be other states than the real ones, or have other shapes.", "The remaining notes are on the crystal's structure and ground state.", "The crystal lies 69 meV per atom above another structure of this formula, one from our own calculations in space group Immm.", "At its size, the gap in r²SCAN is typically 20 to 40% too narrow, by our tests, and can be under half the real one."], "on_the_method": {"known_error": "These bands' gap is far from HSE06's, which our tests don't cover, and a light band's mass can then be off by a factor of two or more."}}, "run_times": {"this_property": ["r²SCAN single point with band energies, 6 runs (18 atoms, 64 k-points): from 7 s (bands at 32 k-points) to 37 s (bands at 320 k-points) on 16 vCPUs, summing to 2.3 min.", "r²SCAN single point with band energies (18 atoms, 64 k-points, bands at 1 k-point): 19 s on 4 vCPUs (Intel Xeon).", "BoltzTraP2, band interpolation and Boltzmann transport (18 atoms, 7 bands, 533 irreducible k-points): 11 s on 4 vCPUs (Intel Xeon).", "Together these used 39 vCPU-minutes."]}}